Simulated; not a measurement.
{"formula": "Cs4Rb2Zn2O5", "space_group": "C2/m", "property": "band gap", "method": {"name": "HSE06, without phonons or spin–orbit coupling, but for the values that name the coupling", "program": "dft", "known_error": "In our tests on 31 oxides and halides of Zn, Cd, Ga, In, Ge, Sn or Sb, HSE06's gap was nearly always narrower than the measured one, by 0.55 eV on average."}, "notes": ["Coordinates of k are in the reciprocal axes of the conventional cell."], "values": {"band_gap_eV": 3.03, "gap_type": "indirect", "valence_top_at": "zone-boundary point k = (0, 1, 0)", "conduction_bottom_at": "Γ", "least_direct_gap_eV": 3.16, "least_direct_gap_at": "Γ", "band_gap_with_spin_orbit_eV": 3.03}, "structure": {"cell": {"a": 7.207, "b": 12.314, "c": 7.107, "beta": 92.86}, "sites": [["Cs", "4g", 0, 0.2367, 0], ["Cs", "4i", 0.3389, 0, 0.6867], ["Rb", "4h", 0, 0.2228, 0.5], ["Zn", "4i", 0.1954, 0, 0.1952], ["O", "2a", 0, 0, 0], ["O", "8j", 0.2089, 0.3675, 0.7124]], "relaxed_in": "r²SCAN", "starting_structure": "a calculated one from the Open Quantum Materials Database"}, "ground_state": {"method": "r²SCAN", "program": "dft", "energy_above_hull_meV_per_atom": 6, "band_gap_eV": 2.13, "magnetic_order": "none"}, "notes_on_the_results": {"notes": ["Spin–orbit coupling doesn't change the gap in r²SCAN on this structure, and so is taken not to change HSE06's.", "The remaining notes are on the crystal's structure and ground state.", "The crystal's relaxation began in space group Cm with 13 atoms in the primitive cell, and ended within 0.03 Å of the higher symmetry of space group C2/m."]}, "run_times": {"this_property": ["HSE06 single point with band energies (13 atoms, 36 k-points, bands at 3 k-points): 33 s on 16 vCPUs (Intel Xeon).", "r²SCAN+SOC single point with band energies (13 atoms, 32 k-points, with a search for the band edges over many further k-points): 13 s on 16 vCPUs (AMD EPYC).", "Together these used 12 vCPU-minutes.", "Of these, the runs added for a study of the band edges with spin–orbit coupling (methods run: r²SCAN+SOC) used 3.5 vCPU-minutes.", "A calculation may also rest on runs that weren't added for it."]}}